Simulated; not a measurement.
{"case": "Cd in place of Ga or In at the interface of In₀.₅Ga₀.₅As on InP(001)", "method": "The results below are calculated by density functional theory, and not measured. Each follows the name of its functional. The learned potential PET-MAD relaxed 103 starting structures. From its lowest and displacements of the best, r²SCAN in our DFT code (PAW, 500 eV, Gaussian smearing of 0.1 eV) relaxed 22 to 0.02 eV/Å on a shifted 3×3 k-mesh, and gave the listed sites' values on 7×7. The cell keeps the clean superlattice's size. HSE06, also in our DFT code, ran on the whole cell at r²SCAN's structures. Its value is its difference from r²SCAN on 2×2, added to r²SCAN's. Taking that on 2×2 with another shift instead moves the energies and shifts that are given by up to 0.02 eV. For 4 of HSE06's sites our DFT code warned that a state with a gap or unpaired electrons might lie lower, which wasn't pursued. Band edges are the bulk crystal's in the same functional, placed in the cell by the potential at its atoms. For the lower density, only each region's lowest site, and any undistorted rival of a distorted one, were relaxed again by r²SCAN in a wider cell, with spin where they had it and values on 4×4. The meshes leave a change of under about 0.03 eV between the densities unresolved. A site has spin only where a moment is given. Nothing has spin–orbit coupling.", "check_against_measurements": "Eight partition energies, of B, P and As between Si or Ge and SiGe and of Be and Zn at junctions on GaAs and InP, were compared with values worked out from measured concentrations, after scaling to the measured alloy where that differed. r²SCAN had the preferred side right in all eight and missed them by 0.05 eV (root mean square), and HSE06 by 0.07 eV, against 0.12 eV for guessing no preference. Arsenic was tested only against Ge, and the values on Si are means over two ordered alloys, of which that with 25% Ge gave P no preference. No measurement tested the segregation energies to the interface itself, the shifts, the offsets, any interstitial, any other dopant or host, or any other sort of junction.", "numerical_checks": "In 13 cases at such junctions, r²SCAN single points in VASP came within 0.02 eV of our DFT code's for one segregation energy each and any shift, and a finer k-mesh moved those by up to 0.02 eV. A longer search found no lower site for that energy. In eight more, with Li, Na, Cu, Br, Tl, Pb, Sc and Cd, r²SCAN in VASP came within 0.03 eV.", "limits": "This is one ordered interface at 0 K, with one dopant atom in each cell. It has no steps, dislocations, vacancies, clusters or second phases, which can dominate a real sample, and nothing tests whether so much of the dopant would dissolve.", "interface": "Calculated figures here are r²SCAN's, unless another method is named. The cell is a coherent (001) superlattice of 28 Å of InP and 31 Å of In₀.₅Ga₀.₅As, in the zinc-blende structure, at r²SCAN's lattice constant of InP (a = 5.907 Å). The In₀.₅Ga₀.₅As is stretched by 0.3% in the plane. The In₀.₅Ga₀.₅As is an ordered stand-in for the random alloy, in which every As has two In and two Ga neighbours. Its cations have the CuAu order, along an axis in the interface's plane. At both interfaces the InP ends in In, which bonds to As. The atoms and the period were relaxed in r²SCAN from the ideal lattice's sites. No intermixed or stepped interface was tried, and there are no dislocations.", "definitions": "The segregation energy is that of the cell with Cd on the lowest site found at the interface, less that with it on the lowest found in one side's interior, both in place of Ga or In. It is negative where the dopant prefers the interface, which reaches from about 4.0 Å under the boundary to 3.0 Å over it. The boundary is the height at which InP, below, meets In₀.₅Ga₀.₅As. The energies in sites count from that lowest site at the interface. Every cell is neutral and has one dopant, so in an interior too the dopants form a sheet. Its carriers can pass to the other side, 1 to 2 nm away, so that reference isn't a bulk crystal's at a set Fermi level. The shift is the rise that the dopant gives to the bands of In₀.₅Ga₀.₅As against those of InP, from the electrostatic potential at each side's deep atoms, followed along its slope to the boundary. Only one of the cell's two interfaces is doped. An offset is the edge of In₀.₅Ga₀.₅As less that of InP. Sites that replace different atoms are compared at the chemical potentials that the crystals InP, InAs and GaAs set. It wasn't tried in place of P or As or as an interstitial, where it may lie lower.", "dopant_density_in_1e14_per_cm2": 1.43, "segregation_energy_eV": {"from the interior of InP": {"r2SCAN": -0.22, "HSE06": -0.25}, "from the interior of In₀.₅Ga₀.₅As": {"r2SCAN": 0.08, "HSE06": 0.07}}, "band_offset_shift_eV": {"r2SCAN": null, "HSE06": null}, "lowest_site_at_the_interface": {"relaxed_in": "r2SCAN", "place": "the second atomic layer of In₀.₅Ga₀.₅As", "sort": "in place of Ga", "height_over_the_boundary_A": 2.3, "neighbours": "4 As at 2.60 to 2.62 Å", "replaces_atom": 83}, "partition_energy_eV": {"inside In₀.₅Ga₀.₅As less inside InP": {"r2SCAN": -0.29, "HSE06": -0.32}}, "band_offsets_eV": {"r2SCAN": {"clean": {"valence": 0.36, "conduction": -0.4}}, "HSE06": {"clean": {"valence": 0.4, "conduction": -0.36}}}, "at_a_lower_density_in_r2SCAN": {"dopant_density_in_1e14_per_cm2": 0.72, "segregation_energy_eV": {"from the interior of InP": -0.19, "from the interior of In₀.₅Ga₀.₅As": 0.08}, "band_offset_shift_eV": null, "neighbours_at_the_interface": "4 As at 2.61 to 2.62 Å"}, "sites": [{"relaxed_in": "r2SCAN", "place": "the interior of InP", "sort": "in place of In", "height_over_the_boundary_A": -15.6, "neighbours": "4 P at 2.55 Å", "replaces_atom": 33, "counts_as_the_interface": false, "energy_eV": {"r2SCAN": 0.22, "HSE06": 0.25}}, {"relaxed_in": "r2SCAN", "place": "the seventh atomic layer of InP", "sort": "in place of In", "height_over_the_boundary_A": -9.6, "neighbours": "4 P at 2.55 to 2.56 Å", "replaces_atom": 51, "counts_as_the_interface": false, "energy_eV": {"r2SCAN": 0.21}}, {"relaxed_in": "r2SCAN", "place": "the third atomic layer of InP", "sort": "in place of In", "height_over_the_boundary_A": -3.7, "neighbours": "4 P at 2.55 to 2.57 Å", "replaces_atom": 67, "counts_as_the_interface": true, "energy_eV": {"r2SCAN": 0.12}, "band_offset_shift_eV": {"r2SCAN": null}}, {"relaxed_in": "r2SCAN", "place": "the first atomic layer of InP", "sort": "in place of In", "height_over_the_boundary_A": -0.9, "neighbours": "2 P at 2.52 Å and 2 As at 2.64 Å", "replaces_atom": 73, "counts_as_the_interface": true, "energy_eV": {"r2SCAN": 0.05}, "band_offset_shift_eV": {"r2SCAN": null}}, {"relaxed_in": "r2SCAN", "place": "the first atomic layer of InP", "sort": "in place of In", "height_over_the_boundary_A": -0.8, "neighbours": "2 P at 2.54 Å and 2 As at 2.65 Å", "replaces_atom": 75, "counts_as_the_interface": true, "energy_eV": {"r2SCAN": 0.03, "HSE06": 0.03}, "band_offset_shift_eV": {"r2SCAN": null, "HSE06": null}}, {"relaxed_in": "r2SCAN", "place": "the second atomic layer of In₀.₅Ga₀.₅As", "sort": "in place of In", "height_over_the_boundary_A": 2.2, "neighbours": "4 As at 2.60 to 2.61 Å", "replaces_atom": 81, "counts_as_the_interface": true, "energy_eV": {"r2SCAN": 0.05}, "band_offset_shift_eV": {"r2SCAN": null}}, {"relaxed_in": "r2SCAN", "place": "the second atomic layer of In₀.₅Ga₀.₅As", "sort": "in place of Ga", "height_over_the_boundary_A": 2.3, "neighbours": "4 As at 2.60 to 2.62 Å", "replaces_atom": 83, "counts_as_the_interface": true, "energy_eV": {"r2SCAN": 0.0, "HSE06": 0.0}, "band_offset_shift_eV": {"r2SCAN": null, "HSE06": null}}, {"relaxed_in": "r2SCAN", "place": "the interior of In₀.₅Ga₀.₅As", "sort": "in place of In", "height_over_the_boundary_A": 14.0, "neighbours": "4 As at 2.60 Å", "replaces_atom": 113, "counts_as_the_interface": false, "energy_eV": {"r2SCAN": 0.03}}, {"relaxed_in": "r2SCAN", "place": "the interior of In₀.₅Ga₀.₅As", "sort": "in place of Ga", "height_over_the_boundary_A": 14.0, "neighbours": "4 As at 2.61 to 2.62 Å", "replaces_atom": 115, "counts_as_the_interface": false, "energy_eV": {"r2SCAN": -0.08, "HSE06": -0.07}}], "change_in_an_electrons_potential_energy": {"about": "In r²SCAN, with the dopant on that lowest site: the median over the other atoms in slices of 4 Å, against the deep atoms of InP.", "height_over_the_boundary_A": [-26, -22, -19, -14, -10, -6, -2, 2, 6, 10, 14, 18, 22, 26, 29], "eV": [-0.07, -0.05, -0.02, 0.0, 0.03, 0.06, 0.11, 0.11, 0.04, -0.04, -0.08, -0.1, -0.1, -0.1, -0.08]}, "why_null": ["For r²SCAN's shift, HSE06's shift, the lower density's shift and a shift in sites: the doped cell has a partly filled band or bent bands, so that the shift depends on where it's read."], "structures": {"about": "Cartesian positions in Å, both relaxed in r²SCAN. The doped one has the lowest site at the interface, and began from PET-MAD's relaxed structure. Atoms count from 1.", "cell": [[8.3534, 0.0, 0.0], [0.0, 8.3534, 0.0], [0.0, 0.0, 59.037]], "boundary_z": 28.12, "clean": ["In 0.000 0.000 0.768", "In 4.177 4.177 0.768", "In 4.176 0.000 0.716", "In 0.000 4.177 0.716", "P 2.101 0.021 2.221", "P 6.277 4.197 2.221", "P 6.252 -0.022 2.221", "P 2.076 4.154 2.221", "In 2.088 2.088 3.721", "In 6.265 6.264 3.720", "In 2.088 6.264 3.679", "In 6.265 2.088 3.679", "P 4.186 2.090 5.176", "P 0.010 6.267 5.176", "P 4.166 6.262 5.176", "P -0.011 2.085 5.176", "In 0.000 -0.001 6.656", "In 4.176 4.176 6.656", "In 4.176 -0.001 6.651", "In 0.000 4.176 6.650", "P 2.089 0.001 8.130", "P 6.266 4.178 8.130", "P 6.264 -0.003 8.130", "P 2.087 4.174 8.130", "In 2.088 2.087 9.609", "In 6.265 6.264 9.609", "In 2.088 6.264 9.604", "In 6.264 2.088 9.604", "P 4.177 2.088 11.083", "P 0.001 6.264 11.083", "P 4.175 6.264 11.083", "P -0.002 2.087 11.083", "In -0.001 -0.001 12.560", "In 4.176 4.176 12.560", "In 4.176 -0.001 12.560", "In 0.000 4.176 12.560", "P 2.088 -0.001 14.037", "P 6.264 4.176 14.037", "P 6.265 -0.001 14.037", "P 2.088 4.176 14.037", "In 2.088 2.088 15.514", "In 6.264 6.264 15.514", "In 2.088 6.264 15.514", "In 6.264 2.088 15.514", "P 4.176 2.087 16.990", "P -0.001 6.263 16.990", "P 4.176 6.265 16.990", "P 0.000 2.089 16.990", "In -0.001 -0.001 18.465", "In 4.176 4.176 18.465", "In 4.176 -0.001 18.469", "In -0.001 4.176 18.469", "P 2.085 -0.002 19.944", "P 6.262 4.175 19.944", "P 6.267 0.001 19.944", "P 2.090 4.178 19.944", "In 2.087 2.088 21.418", "In 6.264 6.265 21.418", "In 2.088 6.265 21.423", "In 6.264 2.088 21.423", "P 4.173 2.078 22.897", "P -0.004 6.255 22.897", "P 4.178 6.275 22.898", "P 0.002 2.098 22.898", "In -0.001 0.000 24.353", "In 4.175 4.177 24.353", "In 4.176 0.000 24.395", "In -0.001 4.177 24.395", "P 2.066 -0.012 25.853", "P 6.242 4.165 25.853", "P 6.285 0.013 25.853", "P 2.109 4.189 25.853", "In 2.088 2.089 27.306", "In 6.264 6.266 27.306", "In 2.088 6.266 27.358", "In 6.265 2.089 27.358", "As 4.150 1.977 28.914", "As -0.026 6.154 28.914", "As 4.202 6.379 28.914", "As 0.026 2.202 28.914", "In -0.002 0.001 30.340", "In 4.175 4.178 30.341", "Ga 4.175 0.001 30.397", "Ga -0.001 4.178 30.397", "As 2.157 -0.106 31.833", "As 6.334 4.071 31.833", "As 6.193 0.108 31.834", "As 2.017 4.284 31.834", "In 2.087 2.089 33.274", "In 6.263 6.266 33.274", "Ga 2.087 6.266 33.320", "Ga 6.264 2.090 33.320", "As 4.248 2.003 34.763", "As 0.071 6.180 34.763", "As 4.103 6.353 34.763", "As -0.073 2.176 34.763", "In -0.001 0.001 36.225", "In 4.175 4.178 36.225", "Ga 4.176 0.001 36.231", "Ga -0.001 4.178 36.231", "As 2.169 -0.085 37.693", "As 6.346 4.092 37.693", "As 6.182 0.087 37.693", "As 2.005 4.264 37.694", "In 2.087 2.089 39.156", "In 6.264 6.266 39.156", "Ga 2.087 6.266 39.161", "Ga 6.264 2.089 39.162", "As 4.258 2.006 40.624", "As 0.081 6.183 40.624", "As 4.094 6.350 40.624", "As -0.083 2.173 40.624", "In -0.001 0.001 42.090", "In 4.176 4.178 42.090", "Ga 4.175 0.001 42.090", "Ga -0.001 4.178 42.090", "As 2.171 -0.082 43.555", "As 6.347 4.094 43.555", "As 6.181 0.084 43.555", "As 2.004 4.261 43.555", "In 2.088 2.089 45.021", "In 6.264 6.266 45.021", "Ga 2.088 6.266 45.021", "Ga 6.265 2.089 45.021", "As 4.260 2.006 46.486", "As 0.083 6.183 46.486", "As 4.093 6.348 46.487", "As -0.084 2.171 46.487", "In -0.001 0.000 47.954", "In 4.176 4.177 47.954", "Ga 4.176 0.000 47.950", "Ga -0.001 4.177 47.950", "As 2.174 -0.081 49.417", "As 6.350 4.095 49.417", "As 6.178 0.083 49.417", "As 2.002 4.259 49.417", "In 2.088 2.089 50.886", "In 6.265 6.266 50.885", "Ga 2.088 6.265 50.879", "Ga 6.265 2.089 50.880", "As 4.263 2.015 52.348", "As 0.086 6.192 52.348", "As 4.090 6.338 52.348", "As -0.087 2.161 52.348", "In 0.000 0.000 53.837", "In 4.177 4.176 53.837", "Ga 4.176 0.000 53.791", "Ga 0.000 4.176 53.791", "As 2.195 -0.071 55.278", "As 6.372 4.106 55.278", "As 6.158 0.070 55.277", "As 1.981 4.247 55.277", "In 2.088 2.088 56.770", "In 6.265 6.265 56.770", "Ga 2.088 6.264 56.714", "Ga 6.265 2.088 56.714", "As 4.289 2.114 58.197", "As 0.112 6.291 58.197", "As 4.064 6.239 58.197", "As -0.112 2.062 58.197"], "doped": ["In 0.009 -0.013 0.753", "In 4.185 4.164 0.754", "In 4.185 -0.013 0.700", "In 0.009 4.164 0.700", "P 2.110 0.009 2.200", "P 6.287 4.186 2.200", "P 6.261 -0.034 2.200", "P 2.084 4.142 2.200", "In 2.097 2.076 3.700", "In 6.274 6.252 3.700", "In 2.097 6.252 3.657", "In 6.274 2.076 3.657", "P 4.196 2.079 5.150", "P 0.019 6.255 5.150", "P 4.175 6.249 5.150", "P -0.002 2.073 5.150", "In 0.008 -0.013 6.629", "In 4.185 4.164 6.629", "In 4.185 -0.013 6.623", "In 0.008 4.164 6.624", "P 2.098 -0.010 8.097", "P 6.274 4.166 8.098", "P 6.272 -0.015 8.097", "P 2.096 4.162 8.098", "In 2.097 2.075 9.576", "In 6.273 6.253 9.576", "In 2.097 6.253 9.571", "In 6.273 2.075 9.571", "P 4.186 2.075 11.046", "P 0.009 6.253 11.044", "P 4.184 6.253 11.046", "P 0.007 2.075 11.044", "In 0.008 -0.013 12.522", "In 4.185 4.164 12.521", "In 4.185 -0.013 12.523", "In 0.008 4.164 12.519", "P 2.095 -0.012 13.994", "P 6.274 4.164 13.991", "P 6.274 -0.013 13.994", "P 2.095 4.164 13.991", "In 2.094 2.077 15.469", "In 6.275 6.251 15.469", "In 2.094 6.251 15.469", "In 6.275 2.077 15.469", "P 4.185 2.078 16.936", "P 0.008 6.250 16.943", "P 4.185 6.250 16.936", "P 0.008 2.079 16.943", "In 0.008 -0.012 18.415", "In 4.184 4.164 18.416", "In 4.184 -0.012 18.407", "In 0.008 4.164 18.427", "P 2.100 -0.013 19.880", "P 6.267 4.163 19.894", "P 6.269 -0.011 19.880", "P 2.102 4.166 19.894", "In 2.104 2.070 21.362", "In 6.265 6.260 21.362", "In 2.105 6.260 21.367", "In 6.264 2.069 21.366", "P 4.182 2.060 22.849", "P 0.006 6.262 22.818", "P 4.187 6.269 22.849", "P 0.009 2.067 22.818", "In 0.007 -0.013 24.306", "In 4.184 4.164 24.303", "In 4.184 -0.012 24.364", "In 0.007 4.165 24.275", "P 2.067 -0.026 25.813", "P 6.286 4.154 25.751", "P 6.302 -0.001 25.814", "P 2.082 4.174 25.751", "In 2.094 2.103 27.240", "In 6.273 6.224 27.243", "In 2.084 6.219 27.290", "In 6.286 2.108 27.290", "As 4.168 2.033 28.793", "As -0.023 6.147 28.890", "As 4.199 6.295 28.796", "As 0.039 2.180 28.891", "In 0.009 -0.013 30.347", "In 4.185 4.163 30.271", "Cd 4.187 -0.011 30.403", "Ga 0.008 4.165 30.376", "As 2.075 -0.147 31.941", "As 6.335 4.064 31.822", "As 6.298 0.118 31.942", "As 2.035 4.260 31.822", "In 2.079 2.076 33.286", "In 6.296 6.248 33.288", "Ga 2.053 6.222 33.351", "Ga 6.324 2.103 33.352", "As 4.266 1.994 34.763", "As 0.069 6.127 34.831", "As 4.109 6.333 34.763", "As -0.046 2.199 34.832", "In 0.011 -0.014 36.226", "In 4.186 4.163 36.225", "Ga 4.187 -0.013 36.221", "Ga 0.010 4.163 36.309", "As 2.184 -0.100 37.700", "As 6.338 4.074 37.732", "As 6.190 0.072 37.700", "As 2.035 4.251 37.732", "In 2.103 2.065 39.168", "In 6.270 6.260 39.168", "Ga 2.106 6.260 39.176", "Ga 6.267 2.066 39.175", "As 4.267 1.984 40.644", "As 0.092 6.170 40.631", "As 4.106 6.342 40.645", "As -0.073 2.156 40.631", "In 0.010 -0.014 42.097", "In 4.187 4.163 42.096", "Ga 4.187 -0.014 42.110", "Ga 0.010 4.163 42.092", "As 2.178 -0.097 43.567", "As 6.359 4.079 43.560", "As 6.195 0.070 43.567", "As 2.014 4.247 43.560", "In 2.097 2.077 45.026", "In 6.276 6.249 45.027", "Ga 2.097 6.250 45.027", "Ga 6.276 2.076 45.027", "As 4.270 1.994 46.488", "As 0.093 6.168 46.491", "As 4.103 6.333 46.489", "As -0.074 2.158 46.491", "In 0.010 -0.013 47.957", "In 4.186 4.163 47.957", "Ga 4.186 -0.013 47.950", "Ga 0.010 4.163 47.954", "As 2.184 -0.095 49.416", "As 6.360 4.082 49.417", "As 6.188 0.069 49.416", "As 2.012 4.245 49.417", "In 2.098 2.075 50.884", "In 6.274 6.252 50.884", "Ga 2.098 6.252 50.877", "Ga 6.274 2.075 50.877", "As 4.273 2.003 52.343", "As 0.096 6.180 52.342", "As 4.099 6.324 52.343", "As -0.077 2.147 52.342", "In 0.009 -0.013 53.832", "In 4.186 4.164 53.832", "Ga 4.186 -0.013 53.784", "Ga 0.009 4.164 53.783", "As 2.205 -0.082 55.268", "As 6.382 4.094 55.267", "As 6.167 0.057 55.268", "As 1.990 4.233 55.267", "In 2.097 2.076 56.761", "In 6.274 6.252 56.761", "Ga 2.097 6.252 56.702", "Ga 6.274 2.076 56.702", "As 4.299 2.102 58.182", "As 0.122 6.279 58.182", "As 4.073 6.226 58.182", "As -0.104 2.049 58.182"]}, "run_times": ["r²SCAN relaxation in our DFT code, 23 runs (160 atoms): 236 to 875 s each on 16 vCPUs (AMD EPYC, Intel Xeon).", "search of the dopant's sites with the learned potential PET-MAD (160 atoms): 214 s on 16 vCPUs (AMD EPYC).", "r²SCAN single point in our DFT code, 12 runs (2 to 160 atoms): 6 to 222 s each on 16 vCPUs (AMD EPYC, Intel Xeon).", "r²SCAN single point in our DFT code, 19 runs (160 atoms): 160 to 591 s each on 32 vCPUs (AMD EPYC).", "HSE06 single point in our DFT code, 10 runs (160 atoms): 136 to 380 s each on 32 vCPUs (AMD EPYC).", "HSE06 single point in our DFT code, 2 runs (2 atoms): 9 to 14 s each on 16 vCPUs (AMD EPYC).", "r²SCAN relaxation in our DFT code, 4 runs (320 atoms): 201 to 530 s each on 32 vCPUs (AMD EPYC).", "r²SCAN single point in our DFT code, 4 runs (320 atoms): 320 to 1,269 s each on 60 vCPUs (AMD EPYC, Intel Xeon).", "r²SCAN band edges of a bulk crystal in our DFT code, 4 runs (2 to 8 atoms): 5 to 19 s each on 16 vCPUs (AMD EPYC).", "HSE06 band edges of a bulk crystal in our DFT code, 2 runs (2 to 8 atoms): 9 to 37 s each on 16 vCPUs (AMD EPYC)."]}